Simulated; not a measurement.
{"material": "amorphous Sb₆₀Te₄₀", "family": "selector and phase-change alloys", "design": {"base": "Sb", "second": "Te", "second_percent": 40, "third": null, "third_percent": 0, "fourth": null, "fourth_percent": 0}, "nominal_atomic_percent": {"Sb": 60.0, "Te": 40.0}, "method": "One cell of this glass, which learned potentials quenched from the melt and DFT then relaxed. One cell's values scatter about the glass's. The melts were cooled under a load, which was chosen to bring six trial glasses near their measured densities. So fast a quench leaves more disorder than a real glass has, and the composition may really crystallise or unmix. VASP then calculated the cells in r²SCAN+rVV10 at one k-point, without spin. A learned potential proposes how the ions follow a strain or a field, and directions in which it slides are pinned. That can leave one cell's modulus a fifth too high. The moduli are Voigt's averages, an upper bound. Neighbours are counted within 0.4 Å of the sum of their covalent radii but not across four-membered rings, and their means are over the atoms. The mean bond length averages each kind of bond's median. The formation energy is from the elements' crystals and molecules, with no correction. The electrons' responses are plain r²SCAN's. The spectrum is of independent electrons on a finer mesh, with the empty bands raised by HSE06's shift. Tauc's line is fitted where α is 100,000 to 400,000 per cm. The index is at 1550 nm, from that spectrum alone. The index leaves out the defects' absorption, below the Tauc gap or under 0.25 eV in r²SCAN. A nearly gapless cell's index can be a fifth from the others'.", "check_against_measurements": {"summary": "Against measurements on chalcogenide films and glasses, this method's mean error, and its root-mean-square error in a change, were: density 3% low and 4% (32 cases, and 1 with no value); Young's modulus 14% low and 20% (32 cases); index 7% high and 11% (18 cases); dielectric constant κ 4% high and 24% (8 cases, and 2 with no value); Tauc gap 22% low and 29% (27 cases). Over amorphous materials of all sorts, they were 1% high and 2% for 50 bond lengths, and 1% high and 13% for 53 coordination numbers. Between like materials the Tauc gap did no better than predicting no change. There were too few cases to judge dielectric constant κ. No formation energy or thermal conductivity was compared.", "properties": {"density": {"bar": "met", "least_change_taken_as_resolved": "10%"}, "Young's modulus": {"bar": "missed, with an error in a change of 20%, against a bar of 13% and 44% for predicting no change", "least_change_taken_as_resolved": "22%"}, "refractive index": {"bar": "missed, with an error in a change of 11%, against a bar of 3.5% and 22% for predicting no change", "least_change_taken_as_resolved": "13%"}, "mean bond length": {"bar": "missed, with an error in a change of 2.7% among films, against a bar of 2% and 22% for predicting no change", "least_change_taken_as_resolved": "4%"}, "mean coordination number": {"bar": "missed, with an error in a change of 13% (15% among films), against a bar of 10% and 69% for predicting no change", "least_change_taken_as_resolved": "17%"}}, "failed": {"Tauc gap, between like materials": "an error in a change of 29%, against a bar of 9% and 24% for predicting no change"}}, "atoms_in_the_cell": {"Sb": 60, "Te": 40}, "density_g_per_cm3": 5.907, "youngs_modulus_gpa": 22.432, "mean_coordination": 2.78, "mean_bond_length_angstrom": 2.891, "formation_energy_ev_per_atom": 0.052, "refractive_index": 5.408, "tauc_gap_ev": 0.568, "bulk_modulus_gpa": 18.831, "shear_modulus_gpa": 8.618, "hse06_gap_between_levels_at_gamma_ev": 0.655, "failures": ["It gave no response to a field. Its Born charges missed their sum rule by over 0.1 e an atom, as a stalled run's can, and it is left out."], "structure_from_the_learned_potential": {"cubic_cell_side_angstrom": 14.827, "positions_angstrom": {"Sb": [[14.397, 12.133, 12.772], [0.528, 10.222, 4.925], [8.797, 3.814, 8.65], [12.035, 14.306, 5.13], [5.827, 2.518, 11.245], [6.463, 14.749, 13.855], [2.111, 7.217, 4.593], [6.052, 3.004, 8.382], [7.57, 10.485, 9.165], [3.639, 11.16, 4.616], [6.073, 12.278, 7.445], [9.697, 10.113, 7.262], [8.401, 8.302, 4.607], [4.466, 14.476, 5.067], [1.023, 12.93, 2.039], [7.422, 0.23, 10.265], [9.574, 6.093, 3.103], [9.191, 10.012, 2.281], [4.285, 4.827, 13.182], [9.973, 12.855, 1.955], [3.269, 12.952, 13.703], [3.365, 6.629, 0.464], [8.752, 3.945, 11.616], [0.115, 8.313, 11.666], [8.566, 3.616, 0.03], [10.856, 7.838, 8.617], [12.416, 10.25, 4.885], [9.773, 2.651, 5.783], [3.23, 1.848, 6.451], [9.882, 1.313, 11.303], [0.485, 14.328, 14.372], [11.302, 5.357, 11.528], [0.661, 4.597, 11.64], [14.726, 1.738, 8.624], [14.673, 6.766, 2.858], [7.947, 2.023, 2.507], [11.7, 6.713, 14.078], [0.904, 8.676, 7.33], [2.259, 10.212, 13.419], [8.927, 9.274, 14.305], [1.569, 4.676, 1.667], [8.33, 14.126, 7.429], [8.749, 6.369, 7.268], [5.508, 5.498, 2.163], [13.558, 4.286, 3.895], [0.482, 1.359, 5.713], [7.279, 12.592, 12.086], [13.774, 2.955, 14.82], [2.077, 3.402, 9.409], [0.311, 14.482, 10.575], [3.616, 8.911, 2.702], [3.151, 1.349, 11.113], [4.602, 12.649, 11.115], [12.743, 10.663, 14.65], [1.684, 12.415, 8.926], [3.942, 12.661, 1.707], [4.029, 0.632, 2.395], [4.703, 8.59, 13.109], [0.708, 12.886, 6.234], [6.309, 7.524, 8.347]], "Te": [[12.559, 13.62, 11.247], [9.598, 12.846, 4.988], [3.353, 4.521, 3.92], [2.376, 2.803, 13.668], [1.071, 9.994, 1.213], [9.234, 7.87, 11.289], [14.494, 10.289, 9.346], [6.399, 10.559, 14.397], [4.682, 5.365, 7.65], [12.923, 12.415, 7.128], [1.24, 1.132, 2.738], [6.914, 13.627, 1.596], [11.284, 5.109, 5.522], [11.609, 8.581, 2.428], [12.726, 0.408, 0.55], [9.251, 0.722, 14.042], [5.751, 2.999, 0.403], [3.716, 14.771, 8.483], [12.799, 12.378, 2.582], [7.915, 6.597, 0.522], [11.372, 0.998, 7.546], [12.226, 9.253, 12.084], [14.151, 6.228, 9.678], [2.92, 6.56, 11.226], [4.09, 9.944, 10.622], [3.608, 9.91, 7.199], [0.488, 4.27, 6.061], [12.993, 2.938, 12.091], [10.004, 11.984, 9.387], [7.534, 4.302, 4.207], [6.722, 6.685, 11.022], [12.627, 3.64, 8.773], [6.533, 11.381, 4.773], [14.528, 6.543, 14.063], [11.577, 4.395, 1.022], [12.854, 7.765, 6.388], [10.73, 1.642, 3.241], [10.312, 11.991, 13.895], [6.908, 1.017, 5.534], [5.697, 7.554, 4.405]]}}, "structure_relaxed_by_dft": {"cubic_cell_side_angstrom": 15.166, "positions_angstrom": {"Sb": [[14.729, 12.455, 13.117], [0.419, 10.421, 5.056], [8.836, 3.969, 8.603], [12.345, 14.627, 5.249], [5.99, 2.628, 11.404], [6.705, 0.28, 14.181], [2.368, 7.017, 4.768], [6.04, 3.218, 8.566], [7.775, 10.771, 9.328], [3.785, 11.085, 4.816], [6.258, 12.524, 7.557], [10.203, 10.445, 7.813], [8.592, 8.397, 5.173], [4.61, 14.695, 4.845], [0.973, 13.641, 2.179], [7.452, 0.267, 10.435], [9.835, 6.329, 3.476], [9.461, 10.2, 2.596], [4.289, 5.079, 13.3], [10.224, 12.977, 2.157], [3.048, 13.12, 14.079], [3.34, 6.806, 0.224], [9.053, 3.972, 11.481], [0.208, 8.404, 11.984], [8.852, 4.205, 15.114], [10.963, 7.986, 9.229], [12.639, 10.392, 5.216], [9.893, 2.744, 5.653], [3.387, 1.684, 6.257], [10.049, 1.228, 11.318], [0.266, 14.734, 14.728], [11.765, 5.267, 11.335], [0.675, 4.631, 11.762], [0.277, 1.184, 8.613], [15.155, 6.999, 3.045], [8.313, 2.472, 2.263], [11.861, 6.854, 13.836], [0.732, 8.712, 7.391], [2.404, 10.293, 14.083], [9.181, 9.682, 14.907], [1.404, 4.993, 1.434], [8.382, 14.473, 7.329], [8.818, 6.713, 7.7], [5.474, 5.801, 2.038], [13.778, 4.512, 3.969], [0.636, 1.221, 5.475], [7.349, 13.274, 12.433], [13.847, 3.002, 15.041], [1.979, 3.328, 9.494], [0.533, 14.375, 10.693], [4.081, 8.768, 3.121], [3.319, 1.437, 11.216], [4.605, 13.011, 11.634], [13.004, 10.696, 14.677], [1.832, 12.303, 9.001], [3.769, 13.005, 1.701], [4.483, 0.604, 2.17], [5.005, 9.056, 13.663], [0.748, 12.982, 6.367], [6.346, 7.794, 8.792]], "Te": [[13.002, 13.883, 11.396], [9.94, 13.075, 5.309], [3.332, 4.543, 3.635], [2.5, 2.925, 13.736], [1.611, 10.065, 1.614], [9.292, 8.381, 11.784], [14.9, 10.426, 9.429], [6.617, 10.925, 15.064], [4.586, 5.616, 8.429], [13.289, 12.823, 7.308], [1.384, 1.28, 2.612], [7.078, 14.412, 1.59], [11.583, 5.085, 5.872], [11.901, 8.808, 2.735], [12.82, 0.425, 0.333], [9.467, 1.052, 14.133], [5.898, 3.497, 0.405], [3.529, 15.108, 8.469], [12.903, 12.672, 2.937], [8.241, 6.967, 0.981], [11.241, 1.022, 7.772], [12.435, 9.471, 12.175], [14.458, 6.525, 10.024], [2.718, 6.767, 11.489], [4.565, 10.265, 11.093], [3.578, 9.959, 7.38], [0.528, 4.052, 5.935], [13.19, 2.927, 12.238], [10.115, 12.342, 9.891], [7.652, 4.495, 4.18], [7.036, 6.765, 11.362], [13.118, 2.817, 8.744], [6.654, 11.459, 4.973], [14.67, 6.757, 14.315], [11.794, 4.697, 0.802], [13.015, 7.952, 6.787], [11.04, 1.732, 3.264], [10.71, 12.336, 14.416], [6.983, 0.953, 5.503], [5.962, 7.484, 5.284]]}}, "run_times": ["melt and quench on a learned NEP in LAMMPS, and an anneal on PET-MAD-S 1.6, 6 runs (100 atoms): 1,214 to 1,377 s each on 4 vCPUs (AMD EPYC).", "r²SCAN+rVV10 relaxation in VASP, 6 runs (100 atoms): 715 to 1,562 s each on 16 vCPUs (AMD EPYC, Intel Xeon).", "r²SCAN response to a field in VASP, with no result, 3 runs: 63 to 84 s each on 16 vCPUs (AMD EPYC, Intel Xeon).", "r²SCAN+rVV10 elastic constants in VASP, 6 runs (100 atoms): 934 to 1,806 s each on 16 vCPUs (AMD EPYC, Intel Xeon).", "HSE06 levels in VASP, 4 runs (100 atoms): 177 to 224 s each on 16 vCPUs (AMD EPYC, Intel Xeon).", "r²SCAN optical spectrum in VASP, 4 runs (100 atoms): 425 to 748 s each on 16 vCPUs (AMD EPYC, Intel Xeon).", "r²SCAN response to a field in VASP (100 atoms): 3,913 s on 16 vCPUs (Intel Xeon)."]}